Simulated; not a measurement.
{"formula": "Rb3SmP2S8", "space_group": "P2_1", "property": "surface energy and band edges", "of": {"face": "(1 0 -2)", "termination": "S, with 2 S at 0.24 Å beneath it as cut"}, "method": {"name": "r²SCAN+rVV10 on a slab, with HSE06 for the band edges that are marked so", "program": "our DFT code", "known_error": "In our tests on ten faces, ionisation energies were on average 0.4 eV off in HSE06 and 0.8 in r²SCAN, and up to 1.1 and 1.7 too low (MgO), and seven faces' affinities 0.3 and 0.4 eV off on average, and up to 0.9 and 1.2; the surface energy is untested."}, "notes": ["The cut breaks 15.8 Rb–S (3.27 to 4.02 Å) and 2.6 Sm–S (2.86 to 2.89 Å) bonds per nm², for the two new faces together.", "The band edges leave out the 4f levels of Sm, which may really lie in the gap and set the ionisation energy or the affinity.", "The slab is bare and stoichiometric. A learned potential (PET-OMat) chose its cut and starting positions, from which r²SCAN+rVV10 relaxed it, with its middle held. A reconstruction may have been missed.", "The remaining notes are on the crystal's structure and ground state.", "Sm is calculated as trivalent, with its 4f electrons held in the core, so their moment and levels are left out. Its PAW file is pslibrary's, regenerated with an added f projector that was set by agreement with VASP.", "Sm's empty 4f level may really lie below the conduction band, and narrow the gap.", "The gap in r²SCAN+rVV10 is usually too narrow, unless a real 4f level lies inside it."], "structure": {"cell": {"a": 9.624, "b": 6.758, "c": 11.373, "beta": 89.37}, "sites": [["Rb", "2a", 0.0995, -0.001, 0.347], ["Rb", "2a", 0.1348, 0.4961, 0.0878], ["Rb", "2a", 0.3421, 0.5, 0.5657], ["Sm", "2a", 0.3888, 0.9792, 0.8493], ["P", "2a", 0.1302, 0.0018, 0.6857], ["P", "2a", 0.4067, 0.0192, 0.1607], ["S", "2a", 0.0564, 0.5072, 0.3917], ["S", "2a", 0.1497, 0.7523, 0.7891], ["S", "2a", 0.1585, 0.242, 0.7938], ["S", "2a", 0.2302, 0.9987, 0.0633], ["S", "2a", 0.3039, 0.9975, 0.5805], ["S", "2a", 0.3981, 0.2592, 0.2695], ["S", "2a", 0.433, 0.5748, 0.9557], ["S", "2a", 0.4307, 0.7703, 0.2591]], "relaxed_in": "r²SCAN+rVV10", "starting_structure": "a calculated one from the Materials Project", "slab": {"atoms": 140, "thickness_A": 24.4, "surface_cell": {"a": 6.76, "b": 22.47, "gamma": 90.0}}}, "values": {"surface_energy_J_per_m2": 0.33, "ionisation_energy_eV": 5.15, "electron_affinity_eV": 2.74, "ionisation_energy_hse06_eV": 5.57, "electron_affinity_hse06_eV": 2.44, "gap_at_face_eV": 2.41, "tensile_surface_stress_averaged_over_directions_N_per_m": 0.3, "outer_atoms_move_out_from_slab_middle_A": {"S": 0.15}}, "ground_state": {"method": "r²SCAN+rVV10", "program": "our DFT code", "energy_above_hull_meV_per_atom": 0, "magnetic_order_without_4f_moments": "none"}, "notes_on_the_results": {"notes": ["Another cut of this face gives 0.25 J/m²."]}, "run_times": {"this_property": ["The learned potential PET-OMat, first guess at the structure, which DFT may not use (28 atoms): 10 s on 4 vCPUs (Intel Xeon).", "The learned potential PET-OMat, screening and relaxations of candidate slabs, 3 runs (at most 128 atoms): from 58 s (1 face) to 10 min (16 faces) on 16 vCPUs, summing to 14 min.", "Our DFT code, r²SCAN+rVV10 relaxation in a fixed cell, 8 runs (cell with vacuum): from 35 s (28 atoms, 6 k-points, 6 steps) to 3.8 min (140 atoms, 3 k-points, 7 steps) on 16 vCPUs (Intel Xeon), summing to 15 min.", "Our DFT code, r²SCAN+rVV10 single point, 13 runs: from 10 s (28 atoms, 3×3×3 k-mesh) to 2.0 min (140 atoms, 3 k-points, cell with vacuum) on 16 vCPUs, summing to 12 min.", "Our DFT code, r²SCAN+rVV10 single point, 2 runs (28 atoms): 48 s (15 k-points) and 55 s (4 k-points, cell with vacuum) on 4 vCPUs (Intel Xeon).", "Our DFT code, r²SCAN+rVV10 single point with band energies, 5 runs: from 21 s (28 atoms, 18 k-points, bands at 1 k-point) to 11 min (140 atoms, 3 k-points, bands at 10 k-points, cell with vacuum) on 16 vCPUs (Intel Xeon), summing to 23 min.", "Our DFT code, r²SCAN+rVV10 single point with band energies (28 atoms, 12 k-points, bands at 1 k-point): 50 s on 4 vCPUs (Intel Xeon).", "Our DFT code, HSE06 single point with band energies (28 atoms, 18 k-points, bands at 1 k-point): 5.4 min on 32 vCPUs (Intel Xeon).", "Our DFT code, HSE06 single point, 2 runs (cell with vacuum): 3.6 min (28 atoms, 4 k-points) and 40 min (56 atoms, 2 k-points) on 16 vCPUs (Intel Xeon).", "Our DFT code, HSE06 single point, 2 runs (84 atoms, 2 k-points, cell with vacuum): 31 to 94 min each on 32 vCPUs.", "Together these used 98 vCPU-hours.", "These runs were for 4 cuts of its faces together."]}}